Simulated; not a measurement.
{"formula": "PtIn2Bi2Se2", "space_group": "C2/m", "property": "optical response and colour of a metal", "method": {"name": "r²SCAN+rVV10", "program": "dft", "known_error": "In our tests on 21 metals, its reflectance near 633 nm missed the measured one by 4 percentage points in the median, but by 19 to 28 in copper, TiN and AuAl₂, and in an earlier test by 38 in VN."}, "notes": ["The spectrum is that of independent particles, without local fields or spin–orbit coupling. The free electrons' damping isn't calculated, but taken as 0.1 eV. The transitions between bands are smeared by 0.1 eV, and their lifetimes, which would smooth peaks and dips, are left out.", "A reflectance is a flat surface's at normal incidence, and the colour is that of its mirror reflection in daylight. They and ε are means over polarisations. The film is free-standing and has that mean ε, and the sunlight is AM1.5G. The sphere is far smaller than the wavelength, and a value for a range is a mean over photon energy.", "The lowest plasmon is taken as the first energy at which ε₁ rises through zero with an ε₂ under 2, or under 5 if that zero is sharp. The strongest peak of energy loss can lie far higher. Over 8 eV ε₁ often grazes zero, so the plasmon can be many eV wide, and another zero could have counted. Its energy hasn't been tested against measurement."], "values": {"unscreened_plasma_energy_of_free_electrons_eV": 3.26, "least_unscreened_plasma_energy_over_polarisations_eV": 2.26, "polarisation_of_plasmon_and_onset": "in the direction in which the crystal conducts best", "lowest_plasmon_eV": 15.09, "interband_onset_eV": null, "reflectance_percent": {"450 nm": 51, "550 nm": 48, "633 nm": 47, "650 nm": 48}, "permittivity_at_633_nm": {"ε1": 9.4, "ε2": 18}, "interband_ε2": {"0.5 eV": 22, "0.75 eV": 17, "1 eV": 14, "1.25 eV": 12, "1.5 eV": 11, "2 eV": 17, "3 eV": 15, "5 eV": 7.1}, "colour_CIELAB": {"L*": 75, "a*": -2, "b*": -3, "C*": 3}, "sunlight_absorbed_by_an_opaque_piece_percent": 53, "daylight_through_a_10_nm_film_percent": 23, "width_of_hyperbolic_range_eV": 0.0, "absorption_of_a_small_sphere_in_water_um2_per_um3": {"400 to 700 nm": 12, "700 to 1350 nm": 5.3}, "mean_interband_ε2_from_800_to_2500_nm": 15}, "structure": {"cell": {"a": 15.727, "b": 3.94, "c": 6.306, "beta": 108.33}, "sites": [["Pt", "2a", 0, 0, 0], ["In", "4i", 0.1633, 0, 0.2849], ["Bi", "4i", 0.4476, 0, 0.2427], ["Se", "4i", 0.2223, 0, 0.735]], "relaxed_in": "r²SCAN+rVV10", "starting_structure": "a calculated one from the Alexandria database"}, "ground_state": {"method": "r²SCAN+rVV10", "program": "dft", "energy_above_hull_meV_per_atom": 60, "magnetic_order": "none"}, "notes_on_the_results": {"notes": ["The free electrons' plasma energy is 3.26 eV (4.1 along b, 3.1 at 4° from a and 2.3 nearly perpendicular to the ab plane). The plasmon is given for light polarised in the direction in which the crystal conducts best. That polarisation's ε₁ first rises through zero at 1.22 eV, but with an ε₂ of 13 that is too damped to count as a plasmon. The lowest zero that is sharp, or has little loss, is the plasmon at 15.09 eV.", "Up to 8 eV, the mean ε₂ of the transitions between bands has local peaks of 23 at 0.6 eV and 21 at 2.4 eV. For light polarised in the direction in which the crystal conducts best, the ε₂ of the transitions between bands is already over 1 at 0.3 eV, the lowest energy that is looked at, so no onset is given. A clear window, in which it stays under 1 just above the plasmon, is looked for only where the plasmon lies under 5 eV.", "At 633 nm, depending on the polarisation, the reflectance runs from 42 to 50%, a contrast of 8 points.", "Between 0.5 and 5 eV, a small sphere of it in water absorbs with its most prominent peak at 1.28 eV, where its cross-section for each volume is 6.4 μm² per μm³ and ε is 1.7 + 12i for the polarisation that absorbs most. By 5 eV that cross-section has risen further, to 70. The sphere's plasmon needs ε₁ near −3.5 and a small ε₂.", "From 2.48 eV to 3.70 eV, ε₁ is negative for one polarisation and positive for another, and that is the widest of several such stretches. But to count as hyperbolic it has to be larger in size than ε₂ in both, and no such range is 0.05 eV wide. Within that stretch it comes nearest at 2.64 eV, where ε is −2.3 + 15i along b and 6.4 + 21i at 39° from a.", "The remaining notes are on the crystal's structure and ground state.", "Spin–orbit coupling takes the ground state's density of states at the Fermi level from 0.34 to 0.42 per eV per atom."]}, "run_times": {"this_property": ["r²SCAN+rVV10 single point with independent-particle optics (7 atoms, 405 k-points, 111 bands, k·p interpolation between the k-points): 38 s on 16 vCPUs (AMD EPYC)."]}}